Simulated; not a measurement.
{"step": "Si–Si + NH₃ → Si–NH₂ + H–Si", "site": "a vacancy of O", "place": "0.3 Å into the amorphous Si₄O₅N₂ from interface 1, Si(001) under Si₄O₅N₂", "stack": "Si₄O₅N₂ on Si(001)", "series": ["the reactions of one O vacancy (at O224, a vacancy of O) in a stack of Si₄O₅N₂ on Si(001), by the reagent", "the step Si–Si + NH₃ → Si–NH₂ + H–Si, at the O vacancy of amorphous Si₄O₅N₂ in a stack of Si₄O₅N₂ on Si(001), by its depth at interface 1, Si(001) under Si₄O₅N₂"], "model": "The clean cell has 236 atoms and is 11.5 × 11.5 Å in the plane. It repeats 18 Å of Si and 11 Å of amorphous Si₄O₅N₂, with no vacuum. In the plane the Si has r²SCAN's lattice constant (a = 5.444 Å). The film is one small, fully bonded network of about 2.4 g/cm³, which stands in for the glass. The channel's atoms with one, two and three bonds to O or N number 4, 4 and 1 at interface 1, and 4, 5 and 3 at interface 2. The cell is one of 48 networks that were annealed by switching bonds under a model of springs, with six H atoms on chosen sorts of site. The learned potential PET-MAD relaxed the lowest, and r²SCAN chose among eight for a low energy, a clean gap, a small field in the channel and a usual density. The cell was aged until 47 anneals and pushes with PET-MAD proposed nothing that r²SCAN put 0.01 eV lower. r²SCAN then relaxed its atoms and its period. A real interface has many local structures, and this is only one.", "method": "Plane-wave PAW DFT in our DFT code, with waves that fade out about a cutoff of 510 eV and end at 561, the one k-point (¼, ¼, ¼) and 0.01 eV of Gaussian smearing. A model of springs sketched routes for this step, with its possible partners and the sides from which they meet. A learned potential followed those, and proposed 2 routes. The meta-GGA r²SCAN took a single point at each one's top, and relaxed the ends of each, with all atoms free in a fixed lattice. It ran a climbing-image nudged elastic band of five inner images on 1 of them. The screened hybrid HSE06 then relaxed that route's ends and band again. The values in the double range-separated hybrid HISS are single points on HSE06's structures. The values in r²SCAN+rVV10 and the GGA RPBE are single points on r²SCAN's structures. The periodic images of each stage's fitted dipole are removed by this study's own model of layered dielectrics. Every functional's start, top and end were solved with a search for lower electronic states. This is one step at one site of one model, and another mechanism can be lower. The energies have no vibrations, tunnelling or temperature.", "known_errors": "Against 10 measured activation energies of H₂'s reaction with dangling bonds and of the H's loss, with zero-point terms, HSE06 was 0.35 eV off on average (16% of their size). That missed our marks, but beat predicting no change between like cases. The others' mean misses were: HISS 0.36 eV (17%), r²SCAN 0.39 eV (18%). At the Si and Ge of a channel, its barriers counted from H₂ in the gas were on average 0.33 eV too low (21%), and its energies to free an H atom 0.48 eV too high (18%). Some of the measured barriers count from H₂ dissolved in the oxide, which could move that first error by 0.1 eV (6%) either way. Those are all in Si, SiGe, SiC or SiO₂, and no other material's, passivant's or step's energy was checked. In 162 cases drawn at random, a wider search from another seed found a top over 0.1 eV lower in r²SCAN for 11, by up to 1.05 eV (65% of its barrier). In 124 cases, VASP's r²SCAN barrier on the same structures differed by 0.01 eV on average (0.9%). A site alone was relaxed once from the clean stack's structure, with no search for lower forms. ", "notes": ["In HSE06 and r²SCAN the program warned that an end may lie above its minimum, which would make the barrier from it too low.", "In HSE06 the path passes a well of at least 0.36 eV, so it is more than one step, and only one of its tops was climbed.", "In HSE06 the path dips at least 0.12 eV under its start on that side of the top, so the barrier from that dip is higher.", "In r²SCAN the path passes a well of at least 0.30 eV, so it is more than one step, and only one of its tops was climbed."], "conventions": "The reaction energy is the end's less the start's. Each is this route's own local minimum, with the reactants or the products side by side, and their lowest form can lie well under it. Atoms keep their numbers in the clean stack, but for added ones and the site's own H, which follow those, and z runs across the layers. Each near atom is given in one periodic image, so a bond may cross the cell's edge. An IAO charge is an atom's charge in our DFT code's intrinsic atomic orbitals.", "bonds_in_HSE06": {"broken": ["Si110–Si169", "N237–H240"], "formed": ["Si110–H240", "Si169–N237"]}, "barrier_eV": {"HSE06": 2.07, "HISS": 2.23, "r²SCAN": 2.04, "r²SCAN+rVV10": 2.04, "RPBE": 2.06}, "reverse_barrier_eV": {"HSE06": 2.81, "HISS": 3.19, "r²SCAN": 2.74, "r²SCAN+rVV10": 2.71, "RPBE": 2.4}, "reaction_energy_eV": {"HSE06": -0.74, "HISS": -0.96, "r²SCAN": -0.7, "r²SCAN+rVV10": -0.66, "RPBE": -0.34}, "eV over the neutral site alone and NH₃ in the gas": {"start": {"HSE06": 0.02, "HISS": -0.05, "r²SCAN": -0.21, "r²SCAN+rVV10": -0.46, "RPBE": 0.44}, "top": {"HSE06": 2.09, "HISS": 2.18, "r²SCAN": 1.83, "r²SCAN+rVV10": 1.58, "RPBE": 2.5}, "end": {"HSE06": -0.72, "HISS": -1.01, "r²SCAN": -0.91, "r²SCAN+rVV10": -1.13, "RPBE": 0.11}}, "agreement_of_the_functionals": {"spread_of_the_barrier": "0.19 eV, or 9% of HSE06's barrier", "all_give_the_reaction_energy_one_sign": true}, "paths": {"HSE06": {"distance_along_it_angstrom": [0.0, 2.77, 6.01, 6.78, 9.59, 12.43, 15.4], "uncorrected_energy_eV": [0.0, 0.24, -0.12, -0.02, 2.07, -0.15, -0.74], "lengths_angstrom": {"Si110–Si169": [2.51, 2.5, 2.59, 2.57, 2.96, 3.8, 4.05], "Si110–H240": [4.3, 3.35, 3.95, 3.67, 1.82, 1.48, 1.47], "Si169–N237": [3.37, 2.08, 1.97, 1.97, 1.78, 1.67, 1.66], "N237–H240": [1.01, 1.02, 1.02, 1.02, 1.49, 3.52, 4.19]}}, "r²SCAN": {"distance_along_it_angstrom": [0.0, 2.25, 5.92, 7.35, 10.09, 13.11, 15.97], "uncorrected_energy_eV": [0.0, 0.34, 0.04, 0.07, 2.04, -0.18, -0.7], "lengths_angstrom": {"Si110–Si169": [2.51, 2.49, 2.58, 2.57, 2.92, 3.78, 4.02], "Si110–H240": [4.27, 3.3, 4.13, 3.63, 1.82, 1.47, 1.47], "Si169–N237": [3.33, 2.31, 1.99, 1.98, 1.79, 1.67, 1.67], "N237–H240": [1.01, 1.01, 1.02, 1.02, 1.5, 3.6, 4.18]}}}, "hydrogen's_vibrations_in_r²SCAN": {"moving_atoms_with_all_others_held": ["H240"], "harmonic_modes_per_cm": {"start": [843, 1244, 3420], "top": ["1127i", 1074, 1323], "end": [537, 616, 2279]}, "zero_point_energy_to_add_eV": {"barrier": {"H": -0.193, "D": -0.136}, "reverse_barrier": {"H": -0.064, "D": -0.045}, "reaction_energy": {"H": -0.129, "D": -0.091}}}, "rates": {"about": "Estimates as (kT/h) exp(−barrier/kT), with any zero-point term above, and with no entropy or tunnelling. They are for atoms that already lie as at that end, so the supply of a reactant isn't in them. A barrier under 0.15 eV has none, nor has a path with no top between its ends, or an end that is held or that lies over a dip. The isotope ratio is from the harmonic partition functions of the modes above. An error of 0.1 eV is a factor of 18 at 125 °C, and of 6 at 400 °C.", "forward at 125 °C": {"log10_per_second": {"r²SCAN": -10.5, "r²SCAN+rVV10": -10.5, "RPBE": -10.7}, "spread_in_decades": 0.2, "rate_over_that_with_D_for_every_moving_H": 5.4}, "forward at 400 °C": {"log10_per_second": {"r²SCAN": -0.7, "r²SCAN+rVV10": -0.7, "RPBE": -0.8}, "spread_in_decades": 0.1, "rate_over_that_with_D_for_every_moving_H": 2.8}, "reverse at 125 °C": {"log10_per_second": {"HSE06": -21.8, "HISS": -26.6, "r²SCAN": -21.0, "r²SCAN+rVV10": -20.6, "RPBE": -16.7}, "spread_in_decades": 9.9, "rate_over_that_with_D_for_every_moving_H": 2.1}, "reverse at 400 °C": {"log10_per_second": {"HSE06": -7.4, "HISS": -10.3, "r²SCAN": -6.9, "r²SCAN+rVV10": -6.7, "RPBE": -4.3}, "spread_in_decades": 6.0, "rate_over_that_with_D_for_every_moving_H": 1.7}}, "electrons_in_HSE06": {"gap of Si, eV": 1.13, "start": {"iao_charges": {"N237": -0.88, "H238": 0.29, "H239": 0.29, "H240": 0.29, "Si169": 1.36, "Si110": -0.08}}, "top": {"iao_charges": {"N237": -0.82, "H238": 0.32, "H239": 0.32, "H240": 0.14, "Si169": 1.55, "Si110": -0.16}}, "end": {"iao_charges": {"N237": -0.98, "H238": 0.31, "H239": 0.32, "H240": -0.08, "Si169": 1.67, "Si110": 0.09}, "localised orbitals over the valence edge of Si": [{"eV": -2.25, "spin": "both", "filling": 1.0, "largest_shares": {"N237": 0.28}}]}}, "ends_in_HSE06": {"start": [{"atom": "N237", "bonds_angstrom": {"H238": 1.009, "H239": 1.01, "H240": 1.012}, "bond_angles_degrees": [106.4, 106.5, 107.1]}, {"atom": "H238", "bonds_angstrom": {"N237": 1.009}}, {"atom": "H239", "bonds_angstrom": {"N237": 1.01}}, {"atom": "H240", "bonds_angstrom": {"N237": 1.012}}, {"atom": "Si169", "bonds_angstrom": {"O223": 1.659, "O206": 1.688, "N129": 1.825, "Si110": 2.514}, "bond_angles_degrees": [96.6, 98.3, 101.3, 112.1, 117.9, 131.0]}, {"atom": "Si110", "bonds_angstrom": {"Si101": 2.385, "Si102": 2.411, "Si169": 2.514, "Si109": 2.553}, "bond_angles_degrees": [98.8, 101.3, 103.1, 109.3, 119.6, 121.9]}], "end": [{"atom": "N237", "bonds_angstrom": {"H239": 1.001, "H238": 1.005, "Si169": 1.663}, "bond_angles_degrees": [110.7, 122.2, 122.3]}, {"atom": "H238", "bonds_angstrom": {"N237": 1.005}}, {"atom": "H239", "bonds_angstrom": {"N237": 1.001}}, {"atom": "H240", "bonds_angstrom": {"Si110": 1.471}}, {"atom": "Si169", "bonds_angstrom": {"N237": 1.663, "O223": 1.664, "O206": 1.677, "N129": 1.777}, "bond_angles_degrees": [99.8, 100.7, 105.3, 112.0, 116.4, 122.4]}, {"atom": "Si110", "bonds_angstrom": {"H240": 1.471, "Si101": 2.347, "Si102": 2.365, "Si109": 2.433}, "bond_angles_degrees": [107.1, 107.4, 109.4, 109.9, 110.3, 112.6]}]}, "near_atoms_in_HSE06_angstrom": {"start": {"H240": [2.01, -1.78, 0.8], "N237": [1.24, -1.15, 0.97], "Si110": [-0.93, 0.21, -1.62], "Si169": [-0.85, 1.45, 0.56], "H238": [1.64, -0.23, 1.11], "H239": [0.83, -1.43, 1.84], "O223": [0.76, 1.85, 0.56], "O206": [-1.36, 0.26, 1.64], "Si109": [-0.94, -2.34, -1.72], "O222": [-0.74, -3.17, -0.32], "Si102": [1.05, 0.72, -2.9], "Si176": [-2.24, -1.15, 1.91], "O191": [-1.35, -2.55, 2.11], "O197": [3.65, 0.2, -0.34], "N129": [-1.48, 3.11, 1.02], "O231": [-3.13, -1.47, 0.59], "Si111": [3.13, 0.04, -1.89], "Si160": [1.77, 3.13, 0.63], "Si180": [-0.75, -3.81, 1.16], "H150": [3.53, 0.1, 2.1], "Si101": [-2.69, 0.65, -3.17], "O215": [2.75, 2.86, 1.89], "Si114": [2.99, -2.32, -2.06], "O205": [3.4, -2.84, -0.52], "N131": [-4.39, 0.81, -0.41], "Si149": [4.51, 0.29, 1.03], "N132": [0.81, -4.3, 1.71], "Si118": [-0.81, 4.66, 0.44], "O203": [-3.79, 2.18, 1.9], "Si171": [-2.68, 3.32, 2.26], "N139": [0.91, 4.63, 0.73], "O190": [2.98, 0.61, 4.52], "O212": [-1.97, 3.51, 3.72], "O194": [0.59, 1.28, 5.48], "H148": [0.25, 5.24, 3.23], "Si170": [2.07, 0.71, 5.85], "Si155": [-1.61, 4.06, 5.24], "Si166": [-0.45, 1.69, 6.68], "O209": [-0.12, 4.69, 5.51]}, "top, those over 0.1 Å from the start": {"H240": [0.0, 0.0, 0.0], "N237": [0.65, 0.25, 1.31], "Si110": [-0.78, 0.03, -1.65], "Si169": [-0.58, 1.48, 0.92], "H238": [1.64, 0.42, 1.17], "H239": [0.48, -0.49, 1.97], "O223": [0.66, 2.25, 0.03], "O206": [-1.7, 0.37, 1.64], "Si109": [-0.87, -2.43, -1.78], "O222": [-0.62, -3.11, -0.3], "Si176": [-2.36, -1.12, 1.92], "O197": [3.56, 0.24, -0.32], "N129": [-1.33, 3.1, 1.27], "O231": [-3.24, -1.55, 0.63], "Si160": [1.81, 3.3, 0.46], "Si101": [-2.62, 0.62, -3.09], "O215": [2.67, 2.84, 1.77], "O205": [3.49, -2.73, -0.49], "N132": [0.83, -4.2, 1.76], "Si118": [-0.75, 4.68, 0.52], "N139": [0.97, 4.78, 0.69], "O212": [-2.07, 3.53, 3.84]}, "end, those over 0.1 Å from the start": {"H240": [-1.08, 0.51, -0.64], "N237": [-0.01, 1.9, 3.16], "Si110": [-0.89, -0.07, -1.98], "Si169": [-0.57, 1.8, 1.6], "H238": [0.51, 2.69, 3.49], "H239": [0.19, 1.09, 3.71], "O223": [0.65, 1.98, 0.48], "Si109": [-0.91, -2.5, -1.86], "O222": [-0.64, -3.08, -0.35], "Si102": [1.11, 0.66, -3.01], "O191": [-1.3, -2.46, 2.08], "N129": [-1.46, 3.31, 1.32], "Si101": [-2.73, 0.57, -3.29], "Si118": [-0.82, 4.74, 0.52], "O203": [-3.85, 2.32, 1.93], "Si171": [-2.81, 3.51, 2.38], "O212": [-2.29, 3.73, 3.91], "O194": [0.62, 1.26, 5.62], "Si155": [-1.66, 4.14, 5.36]}}, "run_times": ["r²SCAN relaxation in our DFT code (236 atoms): 60 s on 16 vCPUs (AMD EPYC).", "r²SCAN single point with a search for lower states in our DFT code, 5 runs (235 to 239 atoms): 89 to 515 s each on 16 vCPUs (AMD EPYC, Intel Xeon).", "sketches of the reaction's routes from a model of springs: 5 s on 2 vCPUs (AMD EPYC).", "searches for saddles and their ends with a learned potential, and not DFT (239 atoms): 53 s on one shared H100.", "r²SCAN single point in our DFT code, 2 runs (239 atoms): 48 to 52 s each on 16 vCPUs (Intel Xeon).", "r²SCAN relaxation of a reaction's end in our DFT code, 5 runs (235 to 239 atoms): 77 to 307 s each on 16 vCPUs (AMD EPYC, Intel Xeon).", "r²SCAN elastic band in our DFT code (239 atoms): 2,221 s on 16 vCPUs (Intel Xeon).", "HSE06 relaxation in our DFT code (236 atoms): 245 s on 16 vCPUs (AMD EPYC).", "HSE06 single point with a search for lower states in our DFT code, 2 runs (235 to 236 atoms): 26 to 29 s each on one H200.", "HSE06 relaxation of a reaction's end in our DFT code (239 atoms): 15 s on one H100.", "HSE06 relaxation of a reaction's end in our DFT code (239 atoms): 270 s on 16 vCPUs (AMD EPYC).", "HSE06 elastic band in our DFT code (239 atoms): 158 s on one H100.", "HSE06 single point with a search for lower states in our DFT code, 3 runs (239 atoms): 30 to 43 s each on one H100.", "HSE06 relaxation of a reaction's end in our DFT code (235 atoms): 12 s on one H200.", "HISS single point with a search for lower states in our DFT code, 3 runs (239 atoms): 45 to 72 s each on one H100.", "HISS single point with a search for lower states in our DFT code, 2 runs (235 to 236 atoms): 48 to 53 s each on one H200.", "RPBE single point with a search for lower states in our DFT code, 5 runs (235 to 239 atoms): 75 to 151 s each on 16 vCPUs (AMD EPYC, Intel Xeon).", "r²SCAN+rVV10 single point with a search for lower states in our DFT code, 5 runs (235 to 239 atoms): 73 to 316 s each on 16 vCPUs (AMD EPYC, Intel Xeon).", "r²SCAN displacements of hydrogen in our DFT code, 3 runs (239 atoms): 176 to 382 s each on 16 vCPUs (Intel Xeon)."]}